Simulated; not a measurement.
{"formula": "Sn2SiS4", "space_group": "P2_1/c", "property": "surface energy and band edges", "of": {"face": "(0 1 0)", "termination": "S, with S at 0.69 Å and S at 0.79 Å beneath it as cut"}, "method": {"name": "r²SCAN+rVV10 on a slab, with HSE06 for the band edges that are marked so", "program": "dft", "known_error": "In our tests on ten faces, ionisation energies were on average 0.4 eV off in HSE06 and 0.8 in r²SCAN, and up to 1.1 and 1.7 too low (MgO), and seven faces' affinities 0.3 and 0.4 eV off on average, and up to 0.9 and 1.2; the surface energy is untested."}, "notes": ["Layers, chains or molecules can stay where the learned potential left them, with forces under the limit, so the outer atoms' moves are unsure.", "The cut breaks only long contacts, 9.7 Sn–S (3.08 to 3.33 Å) per nm², for the two new faces together.", "The slab is bare and stoichiometric. A learned potential (PET-OMat) chose its cut and starting positions, from which r²SCAN+rVV10 relaxed it, with its middle held. A reconstruction may have been missed.", "The values leave out spin–orbit coupling.", "The remaining notes are on the crystal's structure and ground state.", "The gap in r²SCAN+rVV10 is typically 20 to 30% too narrow, by our tests."], "caution": "Some of these results are doubtful; see the notes after them.", "structure": {"cell": {"a": 8.238, "b": 8.309, "c": 11.225, "beta": 117.19}, "sites": [["Sn", "4e", 0.0059, 0.2409, 0.3932], ["Sn", "4e", 0.4503, 0.1519, 0.6955], ["Si", "4e", 0.2946, 0.7152, 0.48], ["S", "4e", 0.0652, 0.6313, 0.9139], ["S", "4e", 0.2469, 0.5364, 0.599], ["S", "4e", 0.3037, 0.6199, 0.3058], ["S", "4e", 0.4516, 0.1792, 0.3961]], "relaxed_in": "r²SCAN+rVV10", "starting_structure": "a calculated one from the Materials Project", "slab": {"atoms": 84, "thickness_A": 24.9, "surface_cell": {"a": 8.24, "b": 10.46, "gamma": 107.3}}}, "values": {"surface_energy_J_per_m2": 0.23, "ionisation_energy_eV": 6.01, "electron_affinity_eV": 3.83, "ionisation_energy_hse06_eV": 6.23, "electron_affinity_hse06_eV": 3.65, "gap_at_face_eV": 2.17, "tensile_surface_stress_averaged_over_directions_N_per_m": 0.0, "outer_atoms_move_out_from_slab_middle_A": {"S": 0.01}}, "ground_state": {"method": "r²SCAN+rVV10", "program": "dft", "energy_above_hull_meV_per_atom": 6, "magnetic_order": "none"}, "notes_on_the_results": {"notes": ["Those differ slightly, which adds to the error of any difference between the runs, and can by itself fail a check."]}, "run_times": {"this_property": ["The learned potential PET-OMat, first guess at the structure, which DFT may not use (28 atoms): 9 s on 4 vCPUs (AMD EPYC).", "The learned potential PET-OMat, screening and relaxations of candidate slabs, 3 runs (at most 128 atoms): from 2.2 min (1 face) to 7.2 min (13 faces) on 16 vCPUs (AMD EPYC), summing to 13 min.", "r²SCAN+rVV10 relaxation in a fixed cell, 6 runs (4 k-points, cell with vacuum): from 40 s (56 atoms, 6 steps) to 87 s (84 atoms, 6 steps) on 16 vCPUs (AMD EPYC), summing to 6.6 min.", "r²SCAN+rVV10 single point, 12 runs: from 11 s (28 atoms, 20 k-points) to 55 s (84 atoms, 4 k-points, cell with vacuum) on 16 vCPUs (AMD EPYC), summing to 5.2 min.", "r²SCAN+rVV10 single point with band energies, 4 runs: from 8 s (28 atoms, 18 k-points, bands at 1 k-point) to 2.2 min (84 atoms, 4 k-points, bands at 14 k-points, cell with vacuum) on 16 vCPUs (AMD EPYC), summing to 5.4 min.", "r²SCAN+rVV10 single point with band energies (28 atoms, 12 k-points, bands at 1 k-point): 15 s on 4 vCPUs (AMD EPYC).", "HSE06 single point with band energies (28 atoms, 18 k-points, bands at 3 k-points): 39 s on 32 vCPUs (AMD EPYC).", "HSE06 single point (56 atoms, 4 k-points, cell with vacuum): 38 min on 32 vCPUs (AMD EPYC).", "HSE06 single point (56 atoms, 4 k-points, cell with vacuum): 23 min on 16 vCPUs (AMD EPYC).", "HSE06 single point (56 atoms, 4 k-points, cell with vacuum): 2.1 min on 16 vCPUs (AMD EPYC).", "Together these used 35 vCPU-hours.", "These runs were for 3 cuts of its faces together."]}}